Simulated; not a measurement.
{"formula": "CsCu2Sc3Te6", "space_group": "C2/m", "property": "spin–orbit splittings at the band edges", "method": {"name": "r²SCAN with spin–orbit coupling", "program": "dft", "known_error": "In our tests on 11 semiconductors with no atom heavier than tellurium, r²SCAN's split-off energies were typically 5% under the measured ones (in Carrier and Wei, arXiv:cond-mat/0403409), while its gaps are usually too narrow, and its spin splittings have had only one test against measurement (Sakano et al., arXiv:1205.3005)."}, "notes": ["The bands, and so the gap, were made self-consistent with spin–orbit coupling, with no atom moved.", "The crystal has an inversion, which with time reversal keeps every level twofold, so no band's spins are split.", "Coordinates of k are in the reciprocal axes of the conventional cell.", "The remaining notes are on the crystal's structure and ground state.", "r²SCAN+rVV10 puts Cu's and Ag's filled d levels too high, so such a compound's gap is typically 0.6 to 1.1 eV too narrow, and can close.", "With spin–orbit coupling a gap in r²SCAN+rVV10 is usually too narrow, so it needn't be nearer the real one than the gap without."], "caution": "Some of these results are doubtful; see the notes after them.", "structure": {"cell": {"a": 17.808, "b": 4.14, "c": 10.281, "beta": 113.4}, "sites": [["Cs", "2a", 0, 0, 0], ["Cu", "4i", 0.2744, 0, 0.0835], ["Sc", "2c", 0, 0, 0.5], ["Sc", "4i", 0.2883, 0, 0.3651], ["Te", "4i", 0.1401, 0, 0.4225], ["Te", "4i", 0.2981, 0, 0.8517], ["Te", "4i", 0.4267, 0, 0.2848]], "relaxed_in": "r²SCAN+rVV10", "starting_structure": "a calculated one from the Materials Project"}, "values": {"r²SCAN_gap_without_the_coupling_eV": 0.21, "r²SCAN_gap_with_the_coupling_eV": 0.08, "valence_top_at": "Γ", "conduction_bottom_at": "zone-boundary point k = (0.5, 0.5, 0)", "valence_spin_splitting_meV": 0, "valence_spin_splitting_coefficient_α_eV_Å": 0, "conduction_spin_splitting_meV": 0, "conduction_spin_splitting_coefficient_α_eV_Å": 0}, "ground_state": {"method": "r²SCAN+rVV10", "program": "dft", "energy_above_hull_meV_per_atom": 0, "magnetic_order": "none"}, "notes_on_the_results": {"notes": ["In so narrow a gap the coupling may have inverted the bands, which this calculation doesn't check.", "Without the coupling, the valence edge at Γ has three levels within 564 meV. With it, the second pair of levels there lies 427 meV lower than the first, and the third 943 meV lower. The closest fit to one threefold level has a split-off energy of 618 meV. That doesn't count as a value, since levels so far apart may be unrelated, and fit by chance.", "Without the coupling, the conduction edge isn't a threefold level that lies clear of the other bands, so it gets no split-off energy."]}, "run_times": {"this_property": ["r²SCAN single point, 2 runs (12 atoms): 13 s (36 k-points) and 25 s (108 k-points) on 4 vCPUs (AMD EPYC).", "r²SCAN single point with band energies, 2 runs (12 atoms, 81 k-points): 14 s (bands at 35 k-points) and 15 s (bands at 131 k-points) on 16 vCPUs (AMD EPYC).", "r²SCAN+SOC single point with band energies (12 atoms, 60 k-points, with a search for the band edges over many further k-points): 36 s on 16 vCPUs (AMD EPYC).", "Together these used 20 vCPU-minutes."]}}